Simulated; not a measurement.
{"formula": "C14H20Br3IN2", "space_group": "C2/c", "property": "vacancy", "of": {"defect": "Br vacancy", "site": ["Br", "8f", 0.187, 0.4318, 0.3945], "charge": 0}, "method": {"name": "r²SCAN+rVV10 supercell, relaxed in a fixed cell", "program": "dft", "known_error": "In 25 pure metals the vacancy's energy was 0.3 eV from the measured one on average and up to 1.1 eV off, and five vacancies other than O's in compounds with a gap were 0.2 to 1.1 eV too low; no alloy or metallic compound was checked, and of magnetic compounds only two oxides, whose O vacancies were 0.3 and 0.9 eV too high."}, "notes": ["It is in a supercell of 80 atoms that repeats every 8.8 Å.", "In the compound the chemical potential of Br is at most its element's, and wherever it is lower, the vacancy costs less by as much.", "Only the neutral defect was calculated, though in a crystal with a gap a charged one may cost less.", "An element's sites are numbered in the order in which the structure lists them.", "The values leave out spin–orbit coupling.", "The remaining notes are on the crystal's structure and ground state.", "In a crystal of molecules, the gap in r²SCAN+rVV10 was typically 35 to 45% narrower than by G₀W₀ in our tests.", "With spin–orbit coupling a gap in r²SCAN+rVV10 is usually too narrow, so it needn't be nearer the real one than the gap without."], "caution": "The crystal's structure or ground state is in some doubt; see the notes after the results.", "structure": {"cell": {"a": 13.876, "b": 10.853, "c": 13.398, "beta": 107.89}, "sites": [["C", "8f", 0.0579, 0.1435, 0.4844], ["C", "8f", 0.0482, 0.1854, 0.0633], ["C", "8f", 0.0947, 0.2741, 0.02], ["C", "8f", 0.1927, 0.311, 0.0744], ["C", "8f", 0.1967, 0.1693, 0.2122], ["C", "8f", 0.2563, 0.2406, 0.8293], ["C", "8f", 0.2556, 0.3918, 0.6854], ["H", "8f", 0.077, 0.1419, 0.5697], ["H", "8f", 0.0706, 0.0526, 0.4559], ["H", "8f", 0.0542, 0.3137, 0.9445], ["H", "8f", 0.0675, 0.0672, 0.1874], ["H", "8f", 0.1093, 0.2085, 0.4638], ["H", "8f", 0.1797, 0.2127, 0.7867], ["H", "8f", 0.1825, 0.4308, 0.6833], ["H", "8f", 0.1964, 0.0352, 0.3289], ["H", "8f", 0.2424, 0.3238, 0.6225], ["H", "8f", 0.2287, 0.3809, 0.0404], ["N", "8f", 0.1016, 0.1365, 0.1567], ["I", "4e", 0, 0.4366, 0.25], ["Br", "4e", 0, 0.9067, 0.25], ["Br", "8f", 0.187, 0.4318, 0.3945]], "relaxed_in": "r²SCAN+rVV10", "starting_structure": "a measured one from the Crystallography Open Database"}, "values": {"formation_energy_with_its_atom_put_in_its_element_eV": 1.25, "the_same_with_no_atom_moved_eV": 1.55, "element_as": "solid Br₂ (space group Cmce)", "change_of_net_moment_muB": 1.0}, "ground_state": {"method": "r²SCAN+rVV10", "program": "dft", "energy_above_hull_meV_per_atom": 111, "magnetic_order": "none"}, "notes_on_the_results": {"notes": ["Of the sites that DFT relaxed, the cheapest is Br2.", "Relaxing moves the nearest atoms: 1 I by 0.69 Å inwards; 7 H by between 0.31 Å inwards and 0.19 Å outwards. The distances that shorten by 0.4 Å or more, to under 3.6 Å, are 2 H–I from 3.71 to 3.24 Å, 1 H–I from 4.64 to 3.56 Å, 1 H–H from 3.45 to 2.73 Å and 1 H–H from 3.89 to 3.47 Å.", "The largest moments of single atoms, up to 0.4 μB, are on 1 I at 2.7 Å and 1 Br at 5.4 Å from the empty site. No start put an electron on a chosen atom, so other placements may be lower. The crystal's gap in r²SCAN+rVV10 is 2.74 eV, and the vacancy leaves 1.0 electrons in it, about 0.6 eV above the valence band, and 1.0 empty states in it, about 1.8 eV above the valence band. Further filled levels lie up to about 0.2 eV above the valence band.", "A learned potential (PET-OMat) gave DFT its first guesses. It also pushed the atoms around this vacancy to look for other minima, and the lowest that it reached in that way led DFT to the same energy as another starting structure. From the undistorted crystal, DFT reached the same energy. Also relaxed: Br1, 1.28 eV higher (its largest move is H's 1.07 Å and its highest filled level lies about 1.1 eV above the valence band).", "The remaining notes are on the crystal's structure and ground state.", "The crystal's relaxation moved far from the starting structure.", "Its volume ends 7% smaller than in the measured structure from which it began. The calculation leaves out thermal and zero-point expansion."]}, "run_times": {"this_property": ["The learned potential PET-OMat, relaxations of a supercell with a vacancy (79 atoms, 2 defect positions): 10 min on 16 vCPUs (AMD EPYC).", "r²SCAN+rVV10 relaxation in a fixed cell, 13 runs (9 k-points): from 16 s (79 atoms, spin-polarised, 2 steps) to 65 s (79 atoms, 15 steps) on 16 vCPUs, summing to 8.3 min.", "r²SCAN+rVV10 single point, 18 runs: from 9 s (80 atoms, 18 k-points) to 88 s (79 atoms, 9 k-points, spin-polarised) on 16 vCPUs, summing to 8.5 min.", "Together these used 7.2 vCPU-hours.", "Its runs, timed or not, include those on the perfect crystal, but not any shared ones behind its element's energy."]}}